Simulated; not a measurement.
{"material": "amorphous Sb₃₀Ge₁₇Te₃₄Se₁₉", "nominal_atomic_percent": {"Ge": 17.0, "Sb": 30.0, "Se": 19.0, "Te": 34.0}, "how_its_cells_were_made": "A learned potential (a NEP) cooled 6 melts of about 100 atoms (starting temperature 1200 K) at 0.7 to 2.1 K/ps, under 0.3 GPa, and another, PET-MAD, annealed them. VASP, in r²SCAN+rVV10 without spin, then relaxed each glass's atoms and volume at 0 K. The melts were cooled under a load, which was chosen to bring six trial glasses near their measured densities. So fast a quench leaves more disorder than a real glass has, and the composition may really crystallise or unmix.", "cell": "Number 4 of 6. One cell's values scatter about the glass's.", "atoms_in_the_cell": {"Ge": 17, "Sb": 30, "Se": 19, "Te": 34}, "structure": {"method": "A learned potential's quench, last relaxed in r²SCAN+rVV10 by our DFT code.", "cubic_cell_side_angstrom": 14.755, "positions_angstrom": {"Ge": [[1.04, 13.74, 11.67], [12.11, 10.61, 9.34], [2.3, 12.72, 1.18], [14.26, 6.73, 0.4], [1.95, 8.68, 10.28], [0.89, 9.86, 7.48], [2.08, 9.74, 5.29], [9.01, 2.52, 2.18], [14.43, 2.79, 8.38], [9.19, 0.07, 5.18], [0.28, 10.72, 3.78], [14.2, 11.04, 0.24], [11.19, 10.45, 5.38], [2.72, 2.2, 11.16], [1.42, 6.35, 3.35], [8.71, 11.98, 10.29], [10.75, 0.84, 2.13]], "Sb": [[11.77, 0.04, 6.19], [5.34, 13.71, 13.9], [5.17, 9.81, 11.07], [8.92, 13.03, 14.23], [1.74, 8.68, 12.96], [6.58, 6.13, 10.94], [9.15, 5.08, 8.75], [2.72, 3.76, 0.99], [11.3, 4.36, 14.1], [8.86, 8.13, 2.71], [4.86, 6.8, 13.21], [7.21, 13.17, 6.09], [4.8, 11.92, 9.0], [3.59, 2.28, 7.45], [10.76, 4.08, 6.47], [8.69, 0.96, 13.05], [11.41, 12.79, 12.75], [4.56, 9.33, 2.24], [7.04, 6.03, 0.21], [5.62, 1.07, 2.7], [12.38, 8.16, 6.27], [3.57, 12.06, 5.39], [12.59, 11.91, 3.59], [8.25, 9.06, 7.65], [12.98, 4.5, 3.37], [13.08, 1.58, 10.38], [1.12, 13.65, 7.92], [8.16, 8.74, 14.68], [5.53, 3.5, 9.27], [12.89, 7.16, 11.55]], "Se": [[11.12, 1.72, 7.99], [1.06, 9.91, 1.56], [0.35, 7.82, 8.71], [14.74, 13.32, 0.31], [2.47, 6.44, 1.16], [10.71, 10.56, 11.52], [4.08, 7.86, 9.6], [4.93, 4.45, 6.94], [10.73, 6.57, 5.13], [7.39, 11.91, 12.46], [7.94, 2.72, 8.77], [13.9, 11.28, 6.86], [2.67, 14.65, 9.86], [5.88, 9.97, 0.11], [14.28, 10.09, 12.78], [13.72, 4.24, 0.74], [9.55, 13.72, 3.02], [1.87, 10.95, 9.44], [7.37, 2.12, 0.52]], "Te": [[11.78, 10.66, 1.19], [6.24, 7.48, 3.51], [7.79, 8.74, 10.67], [3.2, 12.25, 12.87], [4.82, 3.76, 2.94], [4.18, 4.04, 13.24], [11.67, 0.97, 14.5], [10.1, 14.28, 10.69], [6.94, 13.93, 8.78], [13.77, 7.37, 3.24], [12.05, 4.55, 11.01], [10.96, 8.13, 8.75], [3.39, 0.58, 0.72], [1.04, 3.83, 3.86], [11.61, 7.26, 14.16], [12.76, 1.34, 3.69], [0.62, 6.08, 12.49], [5.48, 10.14, 6.95], [1.81, 4.0, 9.31], [8.37, 4.84, 12.74], [10.4, 11.93, 7.46], [1.37, 13.2, 3.87], [4.93, 0.23, 5.54], [13.41, 4.81, 7.05], [6.02, 0.76, 11.91], [5.32, 11.89, 3.17], [7.42, 6.47, 6.95], [2.89, 7.26, 5.25], [0.44, 1.21, 6.43], [7.96, 2.39, 4.56], [10.0, 4.89, 1.98], [0.43, 1.63, 12.49], [13.51, 13.66, 9.44], [8.69, 10.24, 4.57]]}}, "density": {"method": "The volume that VASP's r²SCAN+rVV10 gave after the learned potential's quench.", "known_error": "It was about 4% under the measured density in 32 chalcogenide glasses and films.", "g_per_cm3": 5.54}, "thermal_conductivity": {"method": "Calculated by the harmonic theory of Allen and Feldman, in r²SCAN+rVV10 without spin, by our plane-wave PAW DFT code. That relaxed the cell's atoms again at its volume, to 0.003 eV/Å, and found its force constants by perturbation theory, at 300 eV and Γ. They were interpolated to 4×4×4 wavevectors, with the long-ranged forces of the Born charges. A mode's diffusivity sums its couplings to the others by the heat flux, and we gave that sum's delta function a Gaussian's standard deviation of 0.31 meV, which is four spacings of the lower half of the modes. The modes have Bose–Einstein statistics, and the structure is frozen at every temperature. Anharmonicity, the long free paths of sound waves, any electrons' heat and a film's interfaces are left out.", "known_error": "It usually reads low, and it failed its check on changes. For about 35 chalcogenide glasses and films at room temperature, it gave a median of about 0.75 of the measured value, and 0.6 to 1.15 for eight in ten. Most bulk selenides read about 0.7, as did Ge₂Sb₂Te₅, the best-measured film, while one laboratory's films and two Te-rich glasses mostly read high. It followed the changes among bulk Ge–Ga–Se glasses, but among like tellurides it did worse than assuming none. Other temperatures are unchecked, and many such glasses soften or crystallise below 600 K.", "at_300_k_w_per_m_k": 0.154, "along_x_y_and_z_at_300_k_w_per_m_k": [0.158, 0.144, 0.159], "by_temperature_w_per_m_k": {"100 K": 0.143, "150 K": 0.149, "200 K": 0.152, "250 K": 0.153, "300 K": 0.154, "400 K": 0.155, "500 K": 0.155, "600 K": 0.155}}, "dielectric_response": {"method": "Perturbation theory in r²SCAN+rVV10 by our DFT code, on one shifted k-point, with the ions' part from the harmonic modes at Γ. One soft mode can dominate that part in a cell.", "known_error": "These weren't checked against measurements, and defect levels in a quenched cell's gap can inflate them. In 99 chalcogenide cells the electronic constant was a median 6% above that of a method in VASP, and the static one 9%. In this cell, the program warned that the k-points may be too few for this response.", "electronic_dielectric_constant": 16.0, "static_dielectric_constant": 32.8, "mean_born_charges_e": {"Ge": 2.23, "Sb": 2.65, "Se": -2.34, "Te": -2.15}}, "notes_on_the_results": {"remarks": ["1 of the 6 melts showed Bragg peaks at first, and ended amorphous only when cooled again, faster."]}, "run_times": ["r²SCAN+rVV10 relaxation, perturbation theory with a field and Allen–Feldman sums in our DFT code (100 atoms): 1,062 s on 16 vCPUs (AMD EPYC)."]}